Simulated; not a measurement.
{"formula": "AgV3O8", "space_group": "P2_1/m", "property": "surface energy and band edges", "of": {"face": "(1 0 0)", "termination": "O, with V at 0.50 Å beneath it as cut"}, "method": {"name": "r²SCAN on a slab, with HSE06 for the band edges that are marked so", "program": "dft", "known_error": "In our tests on ten faces, ionisation energies were on average 0.4 eV off in HSE06 and 0.8 in r²SCAN, and up to 1.1 and 1.7 too low (MgO), and seven faces' affinities 0.3 and 0.4 eV off on average, and up to 0.9 and 1.2; the surface energy is untested."}, "notes": ["The cut breaks 13.9 V–O (2.12 to 2.42 Å) and 4.6 Ag–O (2.38 Å) bonds per nm², for the two new faces together.", "The slab is bare and stoichiometric. A learned potential (PET-OMat) chose its cut and starting positions, from which r²SCAN relaxed it, with its middle held. A reconstruction may have been missed.", "The remaining notes are on the crystal's structure and ground state.", "r²SCAN puts Cu's and Ag's filled d levels too high, so such a compound's gap is typically 0.8 to 1.5 eV too narrow, and can close."], "values": {"surface_energy_J_per_m2": 0.52, "ionisation_energy_eV": 6.54, "electron_affinity_eV": 5.6, "ionisation_energy_hse06_eV": 7.33, "electron_affinity_hse06_eV": 5.25, "gap_at_face_eV": 0.94, "tensile_surface_stress_averaged_over_directions_N_per_m": 2.7, "outer_atoms_move_out_from_slab_middle_A": {"O": 0.91}}, "structure": {"cell": {"a": 7.245, "b": 3.559, "c": 12.131, "beta": 107.24}, "sites": [["Ag", "2e", 0.1879, 0.25, 0.184], ["V", "2e", 0.6839, 0.25, 0.042], ["V", "2e", 0.7395, 0.25, 0.3078], ["V", "2e", 0.8819, 0.25, 0.5766], ["O", "2e", 0.0456, 0.25, 0.4293], ["O", "2e", 0.1772, 0.25, 0.6742], ["O", "2e", 0.3983, 0.25, 0.9592], ["O", "2e", 0.524, 0.25, 0.2218], ["O", "2e", 0.6914, 0.25, 0.4484], ["O", "2e", 0.7823, 0.25, 0.6794], ["O", "2e", 0.8024, 0.25, 0.9473], ["O", "2e", 0.855, 0.25, 0.1752]], "relaxed_in": "r²SCAN", "starting_structure": "a calculated one from the Materials Project", "slab": {"atoms": 72, "thickness_A": 20.8, "surface_cell": {"a": 3.56, "b": 12.13, "gamma": 90.0}}}, "ground_state": {"method": "r²SCAN", "program": "dft", "energy_above_hull_meV_per_atom": 0, "magnetic_order": "none"}, "notes_on_the_results": {"notes": ["Another cut of this face gives 0.39 J/m²."]}, "run_times": {"this_property": ["The learned potential PET-OMat, first guess at the structure, which DFT may not use (24 atoms): 10 s on 4 vCPUs (Intel Xeon).", "The learned potential PET-OMat, screening and relaxations of candidate slabs, 4 runs: from 2.0 min (at most 128 atoms, 1 face) to 12 min (at most 128 atoms, 15 faces) on 16 vCPUs, summing to 24 min.", "r²SCAN relaxation in a fixed cell, 9 runs (cell with vacuum): from 20 s (48 atoms, 14 k-points, 6 steps) to 2.1 min (48 atoms, 28 k-points, 8 steps) on 16 vCPUs, summing to 8.2 min.", "r²SCAN single point, 19 runs: from 8 s (24 atoms, 96 k-points) to 4.6 min (96 atoms, 64 k-points, cell with vacuum) on 16 vCPUs, summing to 19 min.", "r²SCAN single point, 2 runs (24 atoms, cell with vacuum): 39 s (15 k-points) and 79 s (32 k-points) on 4 vCPUs (Intel Xeon).", "r²SCAN single point with band energies, 4 runs (cell with vacuum): from 40 s (48 atoms, 32 k-points, bands at 28 k-points) to 2.5 min (72 atoms, 24 k-points, bands at 23 k-points) on 16 vCPUs, summing to 4.8 min.", "r²SCAN single point with band energies, 2 runs (24 atoms, bands at 1 k-point): 36 s (60 k-points) and 37 s (70 k-points) on 4 vCPUs (Intel Xeon).", "HSE06 single point with band energies (24 atoms, 70 k-points, bands at 6 k-points): 39 s on 16 vCPUs (AMD EPYC).", "HSE06 single point, 4 runs (cell with vacuum): from 46 s (24 atoms, 15 k-points) to 2.6 min (48 atoms, 10 k-points) on 16 vCPUs, summing to 6.9 min.", "Together these used 17 vCPU-hours.", "These runs were for 6 cuts of its faces together."]}}